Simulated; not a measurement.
{"formula": "Ba2TaWO6", "space_group": "Fm-3m", "property": "altermagnetism and spin splitting", "method": {"name": "r²SCAN+U (U = 3 eV on W)", "program": "dft", "known_error": "Its classing of a given order agreed with a second analysis for all 137 antiferromagnets in our tests, so it is as sure as the calculated order and structure."}, "notes": ["The values leave out spin–orbit coupling.", "The remaining notes are on the crystal's structure and ground state.", "The gap in r²SCAN+U may be too narrow, but a U on Mo or W can also open a gap in a crystal that is really a metal.", "The magnetic orders were compared without spin–orbit coupling, which is strong on W, and can change which is lowest.", "r²SCAN+U can choose the wrong magnetic order, or give one to a crystal that really has none."], "caution": "The crystal's structure or ground state is in some doubt; see the notes after the results.", "structure": {"cell": {"a": 8.229}, "sites": [["Ba", "8c", 0.25, 0.25, 0.25], ["Ta", "4a", 0, 0, 0], ["W", "4b", 0.5, 0.5, 0.5], ["O", "24e", 0.2424, 0, 0]], "relaxed_in": "r²SCAN+U (U = 3 eV on W)", "starting_structure": "a calculated one from the Alexandria database"}, "values": {"is_altermagnet": false, "largest_spin_moment_within_a_sphere_μB": 1.4}, "ground_state": {"method": "r²SCAN+U", "program": "dft", "energy_above_hull_meV_per_atom": 33, "magnetic_order": "antiferromagnetic"}, "notes_on_the_results": {"notes": ["In the calculated order, spins are opposed in 2/3 of the W–W pairs at 5.82 Å and in none at 8.23 Å. The real crystal's pattern can be another.", "It isn't an altermagnet, since a translation takes one spin's atoms to the other's, which makes the two spins' bands the same at every k-point. None of the orders that were searched is one.", "The remaining notes are on the crystal's structure and ground state.", "The lowest calculated mixture of competing phases rests on the fitted energy of W, with which that metal's compounds are usually off by 0.1 eV for each of its atoms, and seldom by over 0.3. Alloys and other metal-rich compounds of W are left out in r²SCAN+U, and one of them might lower the mixture."]}}